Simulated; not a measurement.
{"formula": "Fe2OF2", "space_group": "C2/c", "property": "a calculation that gave no result", "of": {"calculation": "magnetocrystalline anisotropy", "settings": {"functional": "r2SCAN", "self-consistent": false}}, "method": {"name": "magnetocrystalline anisotropy, for the crystal as relaxed in r²SCAN+U (U = 2.5 eV on Fe)", "program": "dft"}, "notes": ["The remaining notes are on the crystal's structure and ground state.", "In our tests on five chlorides and bromides, the gap in r²SCAN with a U was up to 1.5 eV too narrow. We have tested no fluoride, whose gap may be several eV too narrow.", "r²SCAN+U can choose the wrong magnetic order, or give one to a crystal that really has none."], "caution": "The crystal's structure or ground state is in some doubt; see the notes after the results.", "structure": {"cell": {"a": 9.315, "b": 5.336, "c": 14.155, "beta": 91.74}, "sites": [["Fe", "8f", 0.0094, 0.0387, 0.3525], ["Fe", "8f", 0.1372, 0.4549, 0.6881], ["Fe", "8f", 0.1521, 0.4996, 0.4793], ["O", "4e", 0, 0.7841, 0.25], ["O", "8f", 0.0145, 0.3676, 0.0902], ["F", "8f", 0.1758, 0.1987, 0.2557], ["F", "8f", 0.1598, 0.1621, 0.5767], ["F", "8f", 0.1914, 0.1335, 0.9208]], "relaxed_in": "r²SCAN+U (U = 2.5 eV on Fe)", "starting_structure": "a calculated one from the Materials Project"}, "ground_state": {"method": "r²SCAN+U", "program": "dft", "energy_above_hull_meV_per_atom": 43, "magnetic_order": "antiferromagnetic"}, "notes_on_the_results": {"notes": ["The anisotropy is not settled, since the spins' response to spin–orbit coupling comes out unstable. An unstable response may be the method's fault, or the calculated collinear order may be no minimum.", "The remaining notes are on the crystal's structure and ground state.", "The lowest calculated mixture of competing phases rests on the fitted energy of Fe, with which that metal's compounds are usually off by 0.1 eV for each of its atoms, and seldom by over 0.3. Alloys and other metal-rich compounds of Fe are left out in r²SCAN+U, and one of them might lower the mixture."]}, "run_times": {"this_calculation": ["r²SCAN single point with force-theorem magnetic anisotropy, stopped by an error, 3 runs (30 atoms, 30 k-points, spin-polarised): 92 s to 3.5 min each on 16 vCPUs (AMD EPYC), summing to 7.4 min."]}}